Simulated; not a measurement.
{"formula": "La6Ge2AsS3", "space_group": "C2/m", "property": "electric field gradients and quadrupole couplings", "method": {"name": "r²SCAN+rVV10", "program": "dft", "known_error": "In our tests on 74 crystals, 83 quadrupole couplings of various elements lay typically 10% from the measured ones, and within 25% four times in five, though small ones can be far off."}, "notes": ["The gradients are for atoms at rest. Vzz is the tensor's principal value of largest size. A coupling is the size of eQVzz/h, for the isotope's tabulated quadrupole moment Q (Stone, IAEA, INDC(NDS)-0833, 2021). A site's number counts its element's sites in the structure's order."], "caution": "Some of these results are doubtful; see the notes after them.", "values": {"sites": {"La1": {"Vzz_1e21_V_per_m2": 1.78, "asymmetry": 0.04, "isotope": "139La", "quadrupole_coupling_size_MHz": 8.85, "highest_NQR_line_MHz": 1.9}, "La2": {"Vzz_1e21_V_per_m2": 2.88, "asymmetry": 0.57, "isotope": "139La", "quadrupole_coupling_size_MHz": 14.4, "highest_NQR_line_MHz": 2.97}, "La3": {"Vzz_1e21_V_per_m2": -2.76, "asymmetry": 0.45, "isotope": "139La", "quadrupole_coupling_size_MHz": 13.8, "highest_NQR_line_MHz": 2.89}, "Ge": {"Vzz_1e21_V_per_m2": 0.81, "asymmetry": 0.31, "isotope": "73Ge", "quadrupole_coupling_size_MHz": 3.82, "highest_NQR_line_MHz": 0.632}, "As": {"Vzz_1e21_V_per_m2": 1.86, "asymmetry": 0.52, "Vzz_axis": "at 55° to its shortest bond (to La)", "isotope": "75As", "quadrupole_coupling_size_MHz": 14.0, "highest_NQR_line_MHz": 7.3}, "S1": {"Vzz_1e21_V_per_m2": -1.31, "asymmetry": 0.15, "isotope": "33S", "quadrupole_coupling_size_MHz": 2.19, "highest_NQR_line_MHz": 1.1}, "S2": {"Vzz_1e21_V_per_m2": -1.25, "asymmetry": 0.03, "isotope": "33S", "quadrupole_coupling_size_MHz": 2.1, "highest_NQR_line_MHz": 1.05}}}, "structure": {"cell": {"a": 18.657, "b": 4.311, "c": 8.546, "beta": 102.49}, "sites": [["La", "4i", 0.1669, 0, 0.583], ["La", "4i", 0.1671, 0, 0.0844], ["La", "4i", 0.499, 0, 0.7491], ["Ge", "4i", 0.3343, 0, 0.6687], ["As", "2a", 0, 0, 0], ["S", "2c", 0, 0, 0.5], ["S", "4i", 0.3343, 0, 0.1663]], "relaxed_in": "r²SCAN+rVV10", "starting_structure": "a calculated one from the Alexandria database"}, "ground_state": {"method": "r²SCAN+rVV10", "program": "dft", "energy_above_hull_meV_per_atom": 17, "magnetic_order": "none"}, "notes_on_the_results": {"notes": ["At As, a coarser mesh of k-points changes the gradient by 6%.", "By Löwdin's projections, As's p orbital along the axis of Vzz holds 1.32 electrons, and the two across it 1.31 each on average. These counts move charge from anions to cations, so they compare only between sites with like neighbours, and to about 0.03 electron. In our tests an imbalance of under 0.2 electron followed the gradient poorly.", "At La1, La2, La3, Ge, S1 and S2, a coarser mesh of k-points may change the gradient by up to a quarter, or by 0.04 × 10²¹ V/m² where it is small."]}, "run_times": {"this_property": ["r²SCAN+rVV10 single point with electric field gradients, 2 runs (12 atoms): 16 s (288 k-points) and 35 s (648 k-points) on 16 vCPUs (AMD EPYC).", "r²SCAN+rVV10 single point (12 atoms, 288 k-points): 29 s on 16 vCPUs (AMD EPYC).", "Together these used 21 vCPU-minutes."]}}